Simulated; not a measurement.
{"formula": "EuGa2O(BO3)2", "space_group": "C2", "property": "plasma frequency and Fermi velocity", "method": {"name": "r²SCAN", "program": "The DFT code and BoltzTraP2 26.3.1", "known_error": "In our tests on 28 metals, its plasma frequencies missed the measured ones by 13% in the median and were mostly too high, most of all in the magnets Fe and FeSn, at 1.7 and 2.6 times the measured."}, "notes": ["BoltzTraP2 interpolated the bands from 960 irreducible k-points. The sums over the Fermi surface are at 300 K, without spin–orbit coupling. The plasma frequency is Drude's, unscreened. All electrons are taken to have one mean free path λ, which isn't calculated. Correlations that make electrons heavier are left out.", "r²SCAN puts europium's filled 4f states too high, so the real crystal may be a semiconductor, with no Fermi surface.", "These are the figures of the magnetic order that is given, and can change much with that order.", "The remaining notes are on the crystal's structure and ground state.", "r²SCAN can make the volume of a compound of divalent Eu 5% too small.", "r²SCAN can choose the wrong magnetic order in a metal."], "caution": "Some of these results are doubtful; see the notes after them.", "values": {"plasma_frequency_eV": 0.47, "rms_fermi_velocity_1e5_m_per_s": 1.27, "resistivity_times_mean_free_path_1e-16_ohm_m2": 584, "lowest_plasma_frequency_eV": 0.46, "highest_plasma_frequency_eV": 0.48, "resistivity_times_mean_free_path_along_best_axis_1e-16_ohm_m2": 570, "resistivity_times_mean_free_path_along_worst_axis_1e-16_ohm_m2": 607, "spin_polarisation_of_current_percent": 1}, "structure": {"cell": {"a": 8.515, "b": 4.901, "c": 8.649, "beta": 109.46}, "sites": [["Eu", "2a", 0, 0, 0], ["Ga", "4c", 0.0519, 0.4826, 0.7064], ["B", "4c", 0.2427, 0.9968, 0.7967], ["O", "2b", 0, 0.3859, 0.5], ["O", "4c", 0.1054, 0.836, 0.7765], ["O", "4c", 0.1081, 0.388, 0.1991], ["O", "4c", 0.2308, 0.2689, 0.8343]], "relaxed_in": "r²SCAN", "starting_structure": "a calculated one, made by putting other elements into a structure from the Materials Project or the Crystallography Open Database and relaxing it with the learned potential PET-OMat"}, "ground_state": {"method": "r²SCAN", "program": "dft", "energy_above_hull_meV_per_atom": 61, "magnetic_order": "ferromagnetic", "kind_of_order_is_decided_in_this_method": false}, "notes_on_the_results": {"notes": ["The plasma frequency is 0.48 eV at 10° from the normal to the ab plane and 0.46 across that direction, with a root mean square of 0.47.", "The resistivity times λ is 570 × 10⁻¹⁶ Ω m² at 14° from the normal to the ab plane, 577 along b and 607 at 14° from a, with a harmonic mean of 584.", "The mean plasma frequency is 0.33 eV for the majority spin and 0.33 eV for the minority spin, which add in squares. In these sums the two spins have 0.07 and 0.01 states per eV and atom, with root-mean-square velocities of 0.95 and 2.84 × 10⁵ m/s. With one relaxation time, the current's spin polarisation is 1%, in favour of the majority spin.", "In this method it has few carriers, whose number rests on a slight overlap of the bands, so these figures are only rough.", "The remaining notes are on the crystal's structure and ground state.", "The crystal's relaxation moved far from the starting structure.", "The crystal's relaxation began in space group R32 with 12 atoms in the primitive cell, and didn't keep that symmetry.", "Another structure of this formula, one built by analogy with a form of SrGa₂B₂O₇, in space group Cmcm, lies 37 meV per atom below the crystal.", "Going by its formulas, the lowest mixture of competing phases holds more trivalent Eu than the crystal does. r²SCAN binds that ion too weakly, and so puts the crystal too low against that mixture.", "The magnetic order is undecided, since the lowest states are too close to rank with confidence.", "r²SCAN puts europium's filled 4f states too high, which often closes a gap, and then makes its magnetic order unreliable. In that functional the crystal's electrons nearly fill whole bands, so the real one may well be a semiconductor."]}, "run_times": {"this_property": ["r²SCAN single point with band energies, 5 runs (12 atoms, 500 k-points, spin-polarised): from 34 s (bands at 320 k-points) to 96 s (bands at 960 k-points) on 16 vCPUs, summing to 5.3 min.", "BoltzTraP2, band interpolation and Boltzmann transport, 3 runs (12 atoms, 9 bands): from 4 s (141 irreducible k-points) to 6 s (960 irreducible k-points) on 4 vCPUs (AMD EPYC), summing to 14 s.", "Together these used 86 vCPU-minutes."]}}